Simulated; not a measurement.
{"title": "Selective deposition: HfCp(NMe₂)₃ [(cyclopentadienyl)tris(dimethylamido)hafnium] on a layer of the inhibitor IMe [1,3-dimethylimidazol-2-ylidene] on amorphous HfO₂ with 6.7 OH per nm²", "layer": {"each_molecule_binds_by": "IMe + H* → C₅H₉N₂*", "molecules_in_the_full_cell": 1, "molecules_per_nm2": 0.8, "note": "The layer is taken as given here, whether or not it would form and last at a process's temperature."}, "notation": "A star marks what is bound to the surface, and an inhibitor's group is written as its formula in square brackets.", "series": [{"series": "Selective deposition: HfCp(NMe₂)₃ [(cyclopentadienyl)tris(dimethylamido)hafnium] on a layer of IMe [1,3-dimethylimidazol-2-ylidene] on each surface", "what_changes": "the surface"}, {"series": "Selective deposition: each precursor on a layer of IMe [1,3-dimethylimidazol-2-ylidene] on amorphous HfO₂ with 6.7 OH per nm²", "what_changes": "the precursor"}, {"series": "Selective deposition: HfCp(NMe₂)₃ [(cyclopentadienyl)tris(dimethylamido)hafnium] on a layer of each inhibitor on amorphous HfO₂ with 6.7 OH per nm²", "what_changes": "the inhibitor"}], "method": {"slab": "The slab was cut from a glass that the learned potential PET-MAD-S 1.6 quenched from the melt, and that r²SCAN+rVV10 relaxed to zero stress. Its lower part is held, and carries three split water molecules. That potential placed the water, and annealed the slab, and r²SCAN+rVV10 then chose among several forms. Learned potentials proposed the layer's packing. For this record DFT relaxed all but the 49 held atoms of the slab's 120 (Hf₂₈C₅H₂₂N₂O₆₃), in a periodic cell of 11.05 by 10.82 Å at 92° (1.19 nm²) that is 32.5 Å high.", "dft": "Plane-wave PAW DFT in our DFT code, with a cutoff of 540 eV (around which the plane waves fade out), the Γ point alone, Gaussian smearing of 0.01 eV and a dipole correction. Each gas is one molecule in a box, at the same cutoff. Structures were converged on r²SCAN+rVV10's own forces, to 0.05 eV/Å, or at worst 0.1, unless a doubt says otherwise, by our optimiser, in which a learned potential only chooses the next point. Each energy is then a single point with a search for lower electronic states, magnetic ones included. The values in HSE06-D3(BJ), optB88-vdW, rev-vdW-DF2 and ωB97M-V are such single points on r²SCAN+rVV10's structures, and not those methods' own minima or saddles. VASP 6.6.1 repeated r²SCAN+rVV10's single points, with its own PAW datasets and a cutoff of 600 eV.", "search": "The structures were proposed by the potential PET-MAD (PET-MAD-S 1.6, learned from r²SCAN without spin), with D3(BJ) added. For binding, the whole precursor was dropped on the layer from up to 32 starts, and the lowest were briefly annealed with the layer. A reaction's own start counts as bound too, unless the potential's way in to it has a hump that would hinder it. A lower start behind such a hump is noted, or listed as a reaction if it binds by over 1.8 eV. Each search's energies count from the lowest, in DFT, of a few forms of the layer alone, among them any lower one that it had itself made. These reactions were searched, unless a note says otherwise: the sort that is fastest on the clean face and up to two others, at the roomiest places that the layer leaves, and the likeliest of a few sorts of attack on the inhibitor. For each, the precursor was lowered into the layer from up to 32 starts, held with its bonds half made, and annealed. The lowest structures were climbed to saddles, or scanned along those bonds. Where the top was low, the precursor was also drawn back out by stages, to look for a higher point on its way in. DFT then converged the best path's top and its products, but didn't follow the path between them. A saddle has a negative curvature in DFT along the reacting bonds, and may have soft unstable motions besides. Where none was reached, the top is a structure that springs held, without the springs' energy, which can lie above or below the true saddle. Where the way in has a top too, the values are for the one whose free energy at 500 K is estimated to be higher, and each rate takes whichever is higher by its own method and temperature. A second learned potential also annealed some of the best structures, and its structure is used where DFT found that clearly lower. A lower pose or path, or another reaction altogether, may exist.", "states": "All of these are r²SCAN+rVV10's, unless a key names another method. An atom's number is its place in the cell, and a bonded neighbour is any atom within about 1.3 times the sum of the covalent radii, which at a saddle can be a mere contact. Energies count from the surface before the step, with any arriving gas far away. A slab's gap and edges are those of the whole thin slab at its k-points, surface states and underside included, so they aren't the material's own. The dipole is the whole cell's, and is positive where its positive end is on top. The room above a site is the mean distance to the inhibitors' nearest heavy atom from points 1.5, 3 and 4.5 Å above it, each counted up to 6 Å. Positions are those of the precursor and the atoms that hold it, with the vacuum along +z.", "rates": "Rates are by transition-state theory, from each named method's energies on r²SCAN+rVV10's structures, with a value for each temperature. The spread is the range of the methods' logarithms. rev-vdW-DF2 and optB88-vdW are close kin, so their agreement shows little. Gases are ideal, with their translation, rigid rotation, symmetry number and spin. Estimated vibrations come from a rule of ours, which turns a gas's rigid motions into soft vibrations and is fitted to calculated ones, so their prefactors are only typical ones. On 919 calculated states, most of them outside that fit, it misses the free energy's thermal part by 12% on average (about 13-fold in a rate at 280 °C), and by far more with bulky ligands, so it's shifted to match a like calculated state where there is one. For a bulky precursor that is bonded or reacting on an insulator's layer, that shift instead comes from fits of ours to how tightly its structure is held, made on about 4,000 calculated states. With each face left out in turn, they miss those states' thermal part by 5% on average (about threefold in a rate at 250 °C). They're less sure in the most crowded states, and at a top that is no saddle. Every site is taken to cover 0.2 nm², to match the calculated one, to ignore its neighbours and to trap each molecule that strikes it while it's empty. Desorption follows from that by detailed balance. “At once” marks a constant over kT/h, about 10¹³ s⁻¹, where this theory fails and no spread is given. A reaction's rate is how fast an unreacted site is converted for good, if that were its only reaction. A product can fall back until its by-product leaves, or until a further step uses it up, which is assumed to take a second. Only the time that a site spends unreacted is counted, unless a reaction's note says otherwise, so a rate can exceed that step's. A reaction with no barrier, whose product lies below the bound molecule, is taken straight from the gas, with no wait as that molecule, so its rate is an upper limit. The rate includes the wait for a molecule, so it can't exceed the collisions, and methods that all reach that limit may still differ on the barrier. Tunnelling, other conformers and a weakly bound molecule's free gliding are left out, so the spread isn't the whole error. These are single steps on an ideal face, and not rates of growth."}, "known_errors": ["This method's transition states missed our check against measurements: r²SCAN+rVV10 put 18 of 19, mostly of small molecules on silicon and metals, lower against the gas than experiments do, and was off by 0.38 eV on average (76% of their mean size, or 3.7 decades in a rate at 250 °C), and rev-vdW-DF2 by 0.30 eV (59%). A second check judged r²SCAN+rVV10's mean errors by pass marks that we fixed beforehand. Its measurements are mostly of small molecules, and its desorptions mostly of weakly bound ones, near 200 K. The 55 free-energy barriers to desorption from metals were 22% off, mostly too high, which passes, but is no better than guessing one value for all (rev-vdW-DF2 was 30% off, mostly too low, and misses). Without Au and Ag r²SCAN+rVV10's error is 32%, which would miss. The 31 on bare oxides and graphite were 18% off, which passes (rev-vdW-DF2 was 29% off, and misses). The 20 prefactors of desorption were 1.5 decades off, mostly too high, which only just passes, but is no better than guessing one value for all. The 16 free-energy barriers to a first reaction on metals were 26% off, mostly too low, which misses (rev-vdW-DF2 was 26% off, mostly too low, and misses). The 14 free-energy barriers to a layer's decomposition on metals were 51% off, mostly too high, which misses, and is no better than guessing one value for all (rev-vdW-DF2 was 50% off, and misses). The worst was four times too high, in a perfect layer that left its fragments no free site, and 3 more layers gave no value. The 10 chances that a precursor reacts at a collision were 4.2 decades off, too high in 8, which misses, and is no better than guessing one value for all (rev-vdW-DF2 was 4.0 decades off, too high in 8, and misses). About half of those references are our estimates from the dose that saturates a face, whereas the calculation is for its best site. The 12 chances that H₂ or CH₄ reacts at a collision with a metal were 1.6 decades off, too high in 12, which passes (rev-vdW-DF2 was 1.0 decades off, too high in 10, and passes). The 43 full layers' densities were 27% off, which misses. On metals the outcome was right for 42 of 43 molecules that react on heating, and 18 of 27 that leave whole, which misses. Another 5 of its slowest cases hadn't ended. No rate was checked for a precursor of Mo, Ru or Hf, on a native oxide, or for any precursor on a layer.", "The layer is one packing in a small periodic cell, on an ideal slab, and a missing molecule repeats in every cell. A real layer has a range of gaps, and boundaries and dirt, and can spread aside to make room. A co-reactant can also change it, as by hydrolysing a silane's remaining ligands. So these numbers don't say whether a real film grows. No barrier in a layer has been checked against a measurement.", "Forty cases on layers were searched again, from another seed and with twice the effort. In r²SCAN+rVV10, 76 bound states moved by 0.06 eV on average (5% of the binding), and three were lower by 0.2 to 0.9 eV. 126 reactions' tops moved by 0.15 eV (13% of their mean distance from the gas's level): 12 were lower by 0.2 to 1.3 eV, and 14 higher by 0.2 to 1.0. So the fastest rate at 250 °C moved over a hundredfold on 17 of 75 faces. Both searches share their potentials and their rules for sites, and can miss the same path.", "Outside the rates, energies are electronic ones, extrapolated to no smearing, with no zero-point, thermal or entropy terms and no spin–orbit coupling. They hold for this slab and coverage, and the slab's size wasn't varied for this case.", "These are calculated steps on ideal slabs, and no forecast of whether or where a film grows, even where the methods agree. A rule that we built on such steps called 22 of 50 published cases of selective deposition rightly (44%), where always saying “no selectivity” gets 25."], "doubts": ["This is one patch of 1.2 nm² of one glass, whose sites differ from each other and from other patches'."], "on_the_full_layer": {"the_layer_alone": {"room_above_the_roomiest_site_Å": 5.3, "gap_eV": {"r²SCAN+rVV10": 3.44, "HSE06-D3(BJ)": 4.46}, "band_edges_from_the_vacuum_eV": {"r²SCAN+rVV10": {"highest_filled": -4.9, "lowest_empty": -1.46}, "HSE06-D3(BJ)": {"highest_filled": -5.57, "lowest_empty": -1.12}}, "dipole_e_Å": 1.06}, "binding": {"value": {"quantity": "adsorption energy of the whole precursor, which is negative where it binds", "eV": {"r²SCAN+rVV10": -1.37, "HSE06-D3(BJ)": -1.4, "optB88-vdW": -1.37, "rev-vdW-DF2": -1.04, "ωB97M-V": -1.43, "r²SCAN+rVV10 in VASP": -1.42}, "agreement": "The slab's 5 methods with dispersion agree on the sign, and span 0.39 eV, or 28% of r²SCAN+rVV10's value."}, "held_by": "bonding of its Hf to the face's O and hydrogen bonding of its N to the face's H", "shortest_distances_Å": {"its N to the face's H": 1.6, "its Hf to the face's O": 2.29}, "height_of_its_Hf_above_the_undisturbed_layer's_highest_heavy_atom_Å": 2.1, "bader_charge_of_the_bound_molecule_e": 0.03, "notes_on_the_results": {"doubts": ["The whole precursor binds more strongly once it has entered between the inhibitors, which is listed as a reaction."]}}, "reactions": [{"sort": "exchange of its NMe₂ with the face's O–H", "equation": "O–H* + HfCp(NMe₂)₃ → O–Hf(C₅H₅)(NMe₂)₂* + HNMe₂"}, {"sort": "the whole precursor's entry between the inhibitors, to bind there", "equation": "HfCp(NMe₂)₃ → HfCp(NMe₂)₃*, between the inhibitors"}, {"sort": "the reaction of a pose as DFT relaxed it", "equation": "HfCp(NMe₂)₃ → its products* (H–N formed)"}], "not_searched": ["No attack on the inhibitor was searched, since none of the usual sorts suits it and this precursor.", "The clean face's reaction O–H* + HfCp(NMe₂)₃ → O–Hf(NMe₂)₃* + CpH wasn't searched here.", "The clean face's reaction HfCp(NMe₂)₃ → Hf(C₅H₅)(NMe₂)₂* + NMe₂* wasn't searched here."], "rates": {"celsius": [150, 250, 350], "gas_pressure_Pa": 10, "log10_collisions_with_a_site_per_second": [4.1, 4.1, 4.0], "the_whole_molecule": {"vibrations": "estimated", "entropy_of_adsorption_J_per_mol_K_at_250_C_and_1_bar": -252, "desorption": {"log10_prefactor_per_second_at_250_C": 21.0, "arrhenius_activation_energy_eV_at_250_C": {"r²SCAN+rVV10": 1.27, "rev-vdW-DF2": 0.94, "optB88-vdW": 1.27, "HSE06-D3(BJ)": 1.3, "ωB97M-V": 1.33}, "log10_rate_constant_per_second": {"r²SCAN+rVV10": [5.8, 8.7, 10.7], "rev-vdW-DF2": [9.8, 12.0, "at once"], "optB88-vdW": [5.8, 8.8, 10.7], "HSE06-D3(BJ)": [5.5, 8.5, 10.5], "ωB97M-V": [5.1, 8.2, 10.2], "spread": [4.7, 3.8, null]}}, "log10_share_of_sites_taken_if_it_did_not_react": {"r²SCAN+rVV10": [-1.7, -4.7, -6.6], "rev-vdW-DF2": [-5.7, -7.9, -9.4], "optB88-vdW": [-1.7, -4.7, -6.7], "HSE06-D3(BJ)": [-1.4, -4.4, -6.5], "ωB97M-V": [-1.0, -4.1, -6.2], "spread": [4.7, 3.8, 3.2]}}, "reactions": [{"equation": "O–H* + HfCp(NMe₂)₃ → O–Hf(C₅H₅)(NMe₂)₂* + HNMe₂"}, {"equation": "HfCp(NMe₂)₃ → HfCp(NMe₂)₃*, between the inhibitors"}, {"equation": "HfCp(NMe₂)₃ → its products* (H–N formed)"}]}}, "run_times": ["annealing of the layer with the learned potential PET-MAD and D3(BJ) (120 atoms): 295 s on 16 vCPUs (Intel Xeon).", "search for the precursor's poses on the layer with the learned potential PET-MAD and D3(BJ) (158 atoms): 769 s on 16 vCPUs (Intel Xeon).", "search for the precursor's reaction in the layer with the learned potential PET-MAD and D3(BJ) (158 atoms): 3,003 s on 16 vCPUs (Intel Xeon).", "r²SCAN+rVV10 relaxation of a molecule in our DFT code, with the learned potential PET-MAD choosing the steps (38 atoms): 79 s on 16 vCPUs (AMD EPYC).", "r²SCAN+rVV10 single point of a molecule in our DFT code, with a search for lower electronic states (38 atoms): 49 s on 16 vCPUs (AMD EPYC).", "r²SCAN+rVV10 relaxation in our DFT code, with the learned potential PET-MAD choosing the steps, 10 runs (120 to 158 atoms): 99 to 604 s each on 16 vCPUs (AMD EPYC, Intel Xeon).", "anneals by molecular dynamics, and relaxations with a learned potential, and not DFT, 2 runs (158 atoms): 42 to 106 s each on one shared H100.", "r²SCAN+rVV10 single point in our DFT code, with a search for lower electronic states, 8 runs (120 to 158 atoms): 210 to 798 s each on 16 vCPUs (AMD EPYC, Intel Xeon).", "r²SCAN+rVV10 held relaxation in our DFT code, with the learned potential PET-MAD choosing the steps (158 atoms): 375 s on 16 vCPUs (Intel Xeon).", "r²SCAN+rVV10 search for a saddle in our DFT code, with the learned potential PET-MAD choosing the steps, 2 runs (158 atoms): 102 to 159 s each on 16 vCPUs (AMD EPYC, Intel Xeon).", "r²SCAN+rVV10 relaxation of a molecule in our DFT code, with the learned potential PET-MAD choosing the steps (10 atoms): 20 s on 8 vCPUs (AMD EPYC).", "r²SCAN+rVV10 single point of a molecule in our DFT code, with a search for lower electronic states (10 atoms): 21 s on 8 vCPUs (AMD EPYC).", "rev-vdW-DF2 single point in our DFT code, with a search for lower electronic states (120 atoms): 94 s on 16 vCPUs (AMD EPYC).", "optB88-vdW single point in our DFT code, with a search for lower electronic states (120 atoms): 101 s on 16 vCPUs (AMD EPYC).", "HSE06-D3(BJ) single point in our DFT code, with a search for lower electronic states (120 atoms): 448 s on 16 vCPUs (AMD EPYC).", "ωB97M-V single point in our DFT code, with a search for lower electronic states (120 atoms): 2,303 s on 16 vCPUs (Intel Xeon).", "rev-vdW-DF2 single point of a molecule in our DFT code, with a search for lower electronic states (38 atoms): 27 s on 16 vCPUs (AMD EPYC).", "optB88-vdW single point of a molecule in our DFT code, with a search for lower electronic states (38 atoms): 33 s on 16 vCPUs (AMD EPYC).", "HSE06-D3(BJ) single point of a molecule in our DFT code, with a search for lower electronic states (38 atoms): 15 s on one H200.", "ωB97M-V single point of a molecule in our DFT code, with a search for lower electronic states (38 atoms): 43 s on one H200.", "rev-vdW-DF2 single point of a molecule in our DFT code, with a search for lower electronic states (10 atoms): 14 s on 8 vCPUs (AMD EPYC).", "optB88-vdW single point of a molecule in our DFT code, with a search for lower electronic states (10 atoms): 15 s on 8 vCPUs (AMD EPYC).", "HSE06-D3(BJ) single point of a molecule in our DFT code, with a search for lower electronic states (10 atoms): 18 s on 8 vCPUs (AMD EPYC).", "ωB97M-V single point of a molecule in our DFT code, with a search for lower electronic states (10 atoms): 42 s on 8 vCPUs (AMD EPYC).", "rev-vdW-DF2 single points on 8 structures in our DFT code, with a search for lower electronic states (158 atoms): 2,388 s on 16 vCPUs (Intel Xeon).", "optB88-vdW single points on 8 structures in our DFT code, with a search for lower electronic states (158 atoms): 1,827 s on 16 vCPUs (Intel Xeon).", "HSE06-D3(BJ) single points on 8 structures in our DFT code, with a search for lower electronic states (158 atoms): 5,929 s on 16 vCPUs (Intel Xeon).", "ωB97M-V single points on 8 structures in our DFT code, with a search for lower electronic states (158 atoms): 22,260 s on 16 vCPUs (Intel Xeon).", "r²SCAN+rVV10 force constants by finite differences in our DFT code, 6 runs (38 to 158 atoms): 511 to 4,155 s each on 16 vCPUs (AMD EPYC, Intel Xeon)."]}